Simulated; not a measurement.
{"formula": "HfTaMo6", "space_group": "Amm2", "property": "plasma frequency and Fermi velocity", "method": {"name": "r²SCAN", "program": "The DFT code and BoltzTraP2 26.3.1", "known_error": "In our tests on 28 metals, its plasma frequencies missed the measured ones by 13% in the median and were mostly too high, most of all in the magnets Fe and FeSn, at 1.7 and 2.6 times the measured."}, "notes": ["BoltzTraP2 interpolated the bands from 12615 irreducible k-points. The sums over the Fermi surface are at 300 K, without spin–orbit coupling. The plasma frequency is Drude's, unscreened. All electrons are taken to have one mean free path λ, which isn't calculated. Correlations that make electrons heavier are left out."], "structure": {"cell": {"a": 4.512, "b": 6.412, "c": 9.065}, "sites": [["Hf", "2a", 0, 0, 0], ["Ta", "2b", 0.5, 0, 0.2478], ["Mo", "2a", 0, 0, 0.4977], ["Mo", "2b", 0.5, 0, 0.7495], ["Mo", "4d", 0, 0.2465, 0.7491], ["Mo", "4e", 0.5, 0.243, 0.4988]], "relaxed_in": "r²SCAN", "starting_structure": "a calculated one from the Alexandria database"}, "values": {"plasma_frequency_eV": 6.71, "rms_fermi_velocity_1e5_m_per_s": 7.34, "resistivity_times_mean_free_path_1e-16_ohm_m2": 8.52, "lowest_plasma_frequency_eV": 6.33, "highest_plasma_frequency_eV": 7.18, "resistivity_times_mean_free_path_along_best_axis_1e-16_ohm_m2": 7.64, "resistivity_times_mean_free_path_along_worst_axis_1e-16_ohm_m2": 9.63}, "ground_state": {"method": "r²SCAN", "program": "dft", "energy_above_hull_meV_per_atom": 63, "magnetic_order": "none"}, "notes_on_the_results": {"notes": ["The plasma frequency is 7.18 eV along b, 6.58 along c and 6.33 along a, with a root mean square of 6.71. On their own k-mesh, these sums have 0.52 states per eV and atom at the Fermi level.", "The resistivity times λ is 7.64 × 10⁻¹⁶ Ω m² along b, 8.52 along c and 9.63 along a, with a harmonic mean of 8.52."]}, "run_times": {"this_property": ["r²SCAN single point with band energies (8 atoms, 360 k-points, bands at 106 k-points): 28 s on 4 vCPUs (AMD EPYC).", "r²SCAN single point with band energies, 22 runs (8 atoms, 360 k-points): from 11 s (bands at 275 k-points) to 42 s (bands at 1,402 k-points) on 16 vCPUs (AMD EPYC), summing to 10 min.", "BoltzTraP2, band interpolation and Boltzmann transport, 4 runs (8 atoms, 9 bands): from 9 s (106 irreducible k-points) to 23 s (1,768 irreducible k-points) on 4 vCPUs (AMD EPYC), summing to 55 s.", "BoltzTraP2, band interpolation and Boltzmann transport, 2 runs (8 atoms, 9 bands): 2.7 min (4,741 irreducible k-points) and 10 min (12,615 irreducible k-points) on 32 vCPUs (AMD EPYC).", "Together these used 9.6 vCPU-hours."]}}